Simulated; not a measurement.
{"series": "Wet etching by H₃PO₄, with 6 further water molecules: Ga(OH)₂(H₂O) bound to an element of group V", "what_changes": "the group that leaves", "about": "These values are gathered from the members' own records, and the series may have further members that aren't given here. A pair of members is compared in the methods that have both. The methods disagree on it if two put it in opposite orders, each by more than any stated margin, and it's otherwise too close to tell if one is within that margin. Signs are counted likewise. A percentage is null where the mean size is within the margin. Agreement between methods doesn't show that they're right.", "quantities": [{"quantity": "the free-energy barrier at 25 °C, in kJ/mol, as the largest rise from the separate reactants, their complex or an intermediate", "methods_and_checks": ["Each cluster is a free molecule, whose name gives the bond that breaks after a dash, or as atoms 1 and 2 of its SMILES, and one step's rate isn't a film's etch rate. The functionals' values are def2-TZVPD single points by PySCF 2.15.1, in SMD water unless another continuum is named, on B3LYP-D4's structures, which a learned potential proposed, and with B3LYP-D4's vibrations. Any CCSD(T) is Psi4 1.11's DLPNO, with MP2's correction to the basis limit and ωB97M-V's solvation. The separate reactants are the cluster alone, and the etchant with its waters, each at 1 mol/L but for water, which is pure. Every method's barrier is along the path whose top is the lowest found by ωB97M-V, though it may start from a minimum beside that path, and every method's highest free energy is on that same path, which needn't be the lowest by the other methods. These calculations missed their check against measurements. ωB97M-V's barriers are 13 kJ/mol (17%) off on average for molecules in water, and order 49 of 53 clearly different pairs rightly, but its differences are about as far off as the measured ones are large. Against films' etch rates it's 27 kJ/mol (30%) off for Si, Ge and their compounds, and 44 (54%) too low for metals' oxides. It orders only 24 of 35 clear pairs of films rightly, and wrongly makes nitride faster than silica in dilute HF, and Ge slower than Si in H₂O₂.", "A metal starts with at most four neighbours here, fewer than it has in many solids, and so may react far more easily than its film. Its levels include its uptake of water, which is taken to be fast, so they aren't like for like with a nonmetal's. It can take up only the case's own few waters, which it shares with any second metal, so it may still have too few."], "members": [{"member": "Ga(OH)₂(H₂O)–PH₂", "note": "Binding first.", "ωB97M-V": 69.0, "PBE0-D3(BJ)": 55.8, "r²SCAN-D4": 52.6, "LC-ωPBE-D3(BJ)": 51.9, "ωB97M-V in C-PCM": 74.1}, {"member": "Ga(OH)₂(H₂O)–AsH₂", "note": "Binding first. Its record lists a doubt.", "ωB97M-V": 81.2, "PBE0-D3(BJ)": 73.5, "r²SCAN-D4": 67.1, "LC-ωPBE-D3(BJ)": 68.2, "ωB97M-V in C-PCM": 94.3}], "agreement": {"margin": 4.0, "all methods": {"on_each_member's_sign": {"agree": 2, "disagree": 0}, "on_each_pair's_order": {"agree": 1, "disagree": 0}}, "PBE0-D3(BJ) against ωB97M-V": {"on_each_member's_sign": {"agree": 2, "disagree": 0}, "on_each_pair's_order": {"agree": 1, "disagree": 0}, "mean_difference": -10.5, "mean_absolute_difference_as_percent_of_the_mean_size": 13.9, "mean_absolute_difference_in_changes_between_members_as_percent_of_their_mean_size": 45.1}, "r²SCAN-D4 against ωB97M-V": {"on_each_member's_sign": {"agree": 2, "disagree": 0}, "on_each_pair's_order": {"agree": 1, "disagree": 0}, "mean_difference": -15.3, "mean_absolute_difference_as_percent_of_the_mean_size": 20.3, "mean_absolute_difference_in_changes_between_members_as_percent_of_their_mean_size": 18.9}, "LC-ωPBE-D3(BJ) against ωB97M-V": {"on_each_member's_sign": {"agree": 2, "disagree": 0}, "on_each_pair's_order": {"agree": 1, "disagree": 0}, "mean_difference": -15.1, "mean_absolute_difference_as_percent_of_the_mean_size": 20.0, "mean_absolute_difference_in_changes_between_members_as_percent_of_their_mean_size": 33.6}, "ωB97M-V in C-PCM against ωB97M-V": {"on_each_member's_sign": {"agree": 2, "disagree": 0}, "on_each_pair's_order": {"agree": 1, "disagree": 0}, "mean_difference": 9.1, "mean_absolute_difference_as_percent_of_the_mean_size": 12.1, "mean_absolute_difference_in_changes_between_members_as_percent_of_their_mean_size": 65.6}}}, {"quantity": "the path's highest free energy above the separate reactants at 25 °C, in kJ/mol", "methods_and_checks": ["Each cluster is a free molecule, whose name gives the bond that breaks after a dash, or as atoms 1 and 2 of its SMILES, and one step's rate isn't a film's etch rate. The functionals' values are def2-TZVPD single points by PySCF 2.15.1, in SMD water unless another continuum is named, on B3LYP-D4's structures, which a learned potential proposed, and with B3LYP-D4's vibrations. Any CCSD(T) is Psi4 1.11's DLPNO, with MP2's correction to the basis limit and ωB97M-V's solvation. The separate reactants are the cluster alone, and the etchant with its waters, each at 1 mol/L but for water, which is pure. Every method's barrier is along the path whose top is the lowest found by ωB97M-V, though it may start from a minimum beside that path, and every method's highest free energy is on that same path, which needn't be the lowest by the other methods. These calculations missed their check against measurements. ωB97M-V's barriers are 13 kJ/mol (17%) off on average for molecules in water, and order 49 of 53 clearly different pairs rightly, but its differences are about as far off as the measured ones are large. Against films' etch rates it's 27 kJ/mol (30%) off for Si, Ge and their compounds, and 44 (54%) too low for metals' oxides. It orders only 24 of 35 clear pairs of films rightly, and wrongly makes nitride faster than silica in dilute HF, and Ge slower than Si in H₂O₂.", "A metal starts with at most four neighbours here, fewer than it has in many solids, and so may react far more easily than its film. Its levels include its uptake of water, which is taken to be fast, so they aren't like for like with a nonmetal's. It can take up only the case's own few waters, which it shares with any second metal, so it may still have too few."], "members": [{"member": "Ga(OH)₂(H₂O)–PH₂", "ωB97M-V": 30.9, "PBE0-D3(BJ)": 19.7, "r²SCAN-D4": 9.4, "LC-ωPBE-D3(BJ)": 18.7, "ωB97M-V in C-PCM": 32.0}, {"member": "Ga(OH)₂(H₂O)–AsH₂", "ωB97M-V": 45.4, "PBE0-D3(BJ)": 29.6, "r²SCAN-D4": 23.4, "LC-ωPBE-D3(BJ)": 30.7, "ωB97M-V in C-PCM": 56.9}], "agreement": {"margin": 4.0, "all methods": {"on_each_member's_sign": {"agree": 2, "disagree": 0}, "on_each_pair's_order": {"agree": 1, "disagree": 0}}, "PBE0-D3(BJ) against ωB97M-V": {"on_each_member's_sign": {"agree": 2, "disagree": 0}, "on_each_pair's_order": {"agree": 1, "disagree": 0}, "mean_difference": -13.5, "mean_absolute_difference_as_percent_of_the_mean_size": 35.4, "mean_absolute_difference_in_changes_between_members_as_percent_of_their_mean_size": 31.7}, "r²SCAN-D4 against ωB97M-V": {"on_each_member's_sign": {"agree": 2, "disagree": 0}, "on_each_pair's_order": {"agree": 1, "disagree": 0}, "mean_difference": -21.8, "mean_absolute_difference_as_percent_of_the_mean_size": 57.0, "mean_absolute_difference_in_changes_between_members_as_percent_of_their_mean_size": 3.4}, "LC-ωPBE-D3(BJ) against ωB97M-V": {"on_each_member's_sign": {"agree": 2, "disagree": 0}, "on_each_pair's_order": {"agree": 1, "disagree": 0}, "mean_difference": -13.4, "mean_absolute_difference_as_percent_of_the_mean_size": 35.3, "mean_absolute_difference_in_changes_between_members_as_percent_of_their_mean_size": 17.2}, "ωB97M-V in C-PCM against ωB97M-V": {"on_each_member's_sign": {"agree": 2, "disagree": 0}, "on_each_pair's_order": {"agree": 1, "disagree": 0}, "mean_difference": 6.3, "mean_absolute_difference_as_percent_of_the_mean_size": 16.5, "mean_absolute_difference_in_changes_between_members_as_percent_of_their_mean_size": 71.7}}}, {"quantity": "the free energy of the whole reaction with the neutral reagent, between separate molecules with no explicit water at 25 °C, in kJ/mol", "methods_and_checks": ["Each cluster is a free molecule, whose name gives the bond that breaks after a dash, or as atoms 1 and 2 of its SMILES, and one step's rate isn't a film's etch rate. The functionals' values are def2-TZVPD single points by PySCF 2.15.1, in SMD water unless another continuum is named, on B3LYP-D4's structures, which a learned potential proposed, and with B3LYP-D4's vibrations. Any CCSD(T) is Psi4 1.11's DLPNO, with MP2's correction to the basis limit and ωB97M-V's solvation. The separate reactants are the cluster alone, and the etchant with its waters, each at 1 mol/L but for water, which is pure.", "Against eight measured equilibria, ωB97M-V's net reactions are 28 kJ/mol (109%) too favourable for the four in which HF replaces a borate's OH, and 6 (47%) off on average for the rest."], "members": [{"member": "Ga(OH)₂(H₂O)–PH₂", "ωB97M-V": -54.9, "PBE0-D3(BJ)": -47.9, "r²SCAN-D4": -54.7, "LC-ωPBE-D3(BJ)": -55.5, "CCSD(T)": -52.4, "ωB97M-V in C-PCM": -61.3}, {"member": "Ga(OH)₂(H₂O)–AsH₂", "ωB97M-V": -39.3, "PBE0-D3(BJ)": -33.2, "r²SCAN-D4": -40.7, "LC-ωPBE-D3(BJ)": -42.1, "CCSD(T)": -36.9, "ωB97M-V in C-PCM": -44.6}], "agreement": {"margin": 4.0, "all methods": {"on_each_member's_sign": {"agree": 2, "disagree": 0}, "on_each_pair's_order": {"agree": 1, "disagree": 0}}, "PBE0-D3(BJ) against ωB97M-V": {"on_each_member's_sign": {"agree": 2, "disagree": 0}, "on_each_pair's_order": {"agree": 1, "disagree": 0}, "mean_difference": 6.55, "mean_absolute_difference_as_percent_of_the_mean_size": 13.9, "mean_absolute_difference_in_changes_between_members_as_percent_of_their_mean_size": 5.8}, "r²SCAN-D4 against ωB97M-V": {"on_each_member's_sign": {"agree": 2, "disagree": 0}, "on_each_pair's_order": {"agree": 1, "disagree": 0}, "mean_difference": -0.6, "mean_absolute_difference_as_percent_of_the_mean_size": 1.7, "mean_absolute_difference_in_changes_between_members_as_percent_of_their_mean_size": 10.3}, "LC-ωPBE-D3(BJ) against ωB97M-V": {"on_each_member's_sign": {"agree": 2, "disagree": 0}, "on_each_pair's_order": {"agree": 1, "disagree": 0}, "mean_difference": -1.7, "mean_absolute_difference_as_percent_of_the_mean_size": 3.6, "mean_absolute_difference_in_changes_between_members_as_percent_of_their_mean_size": 14.1}, "CCSD(T) against ωB97M-V": {"on_each_member's_sign": {"agree": 2, "disagree": 0}, "on_each_pair's_order": {"agree": 1, "disagree": 0}, "mean_difference": 2.45, "mean_absolute_difference_as_percent_of_the_mean_size": 5.2, "mean_absolute_difference_in_changes_between_members_as_percent_of_their_mean_size": 0.6}, "ωB97M-V in C-PCM against ωB97M-V": {"on_each_member's_sign": {"agree": 2, "disagree": 0}, "on_each_pair's_order": {"agree": 1, "disagree": 0}, "mean_difference": -5.85, "mean_absolute_difference_as_percent_of_the_mean_size": 12.4, "mean_absolute_difference_in_changes_between_members_as_percent_of_their_mean_size": 7.1}}}]}